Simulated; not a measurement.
{"formula": "Ba4SeS3", "space_group": "Cmmm", "property": "band gap under pressure", "method": {"name": "r²SCAN+rVV10, from cells of slightly less and more volume with the shape and atoms relaxed, at 0 K", "program": "dft", "known_error": "In our tests of r²SCAN on nine mostly stiff crystals without moments, the gap's dE/d ln V was on average 1.0 eV from the measured one and its dE/dP 7 meV per GPa, though a soft crystal's error per GPa can be many times that."}, "notes": ["The remaining notes are on the crystal's structure and ground state.", "The gap in r²SCAN+rVV10 is typically 20 to 30% too narrow, by our tests."], "structure": {"cell": {"a": 9.118, "b": 12.894, "c": 4.558}, "sites": [["Ba", "4g", 0.2446, 0, 0], ["Ba", "4j", 0, 0.2473, 0.5], ["Se", "2c", 0.5, 0, 0.5], ["S", "2d", 0, 0, 0.5], ["S", "4e", 0.25, 0.25, 0]], "relaxed_in": "r²SCAN+rVV10", "starting_structure": "a calculated one from the Alexandria database"}, "values": {"gap_slope_with_pressure_meV_per_GPa": -35.7, "gap_slope_with_log_volume_eV": 1.61, "least_direct_gap_slope_with_log_volume_eV": 1.61, "hydrostatic_bulk_modulus_GPa": 45.0}, "ground_state": {"method": "r²SCAN+rVV10", "program": "dft", "energy_above_hull_meV_per_atom": 5, "band_gap_eV": 2.42, "magnetic_order": "none"}, "notes_on_the_results": {"notes": ["With 2% less and more volume (steps of 0.02 in ln V), and the shape and atoms relaxed, the pressure changes by +0.94 and −0.86 GPa, which is a bulk modulus of 45.0 GPa. Each 1% of volume changes a by 0.33%, b by 0.34% and c by 0.33%.", "The r²SCAN+rVV10 gap changes by −33 meV when squeezed and by +31 meV when stretched, so dE/d ln V is 1.61 eV and dE/dP is −35.7 meV per GPa.", "The gap stays direct, so the least direct gap has nearly the same slope."]}, "run_times": {"this_property": ["r²SCAN+rVV10 relaxation in a fixed cell, 6 runs (8 atoms, 128 k-points): from 7 s to 9 s (both of those: 1 step) on 16 vCPUs (AMD EPYC), summing to 49 s.", "r²SCAN+rVV10 single point with band energies, 3 runs (8 atoms, 32 k-points, bands at 31 k-points): 10 to 12 s each on 4 vCPUs (AMD EPYC), summing to 33 s.", "Together these used 15 vCPU-minutes."]}}